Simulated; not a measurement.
{"formula": "NaTl2IrCl6", "space_group": "Fm-3m", "property": "Bader charges", "method": {"name": "r²SCAN+rVV10, with Bader's analysis of the density", "program": "our DFT code", "known_error": "In our tests on over 100 crystals, our DFT code's and VASP's mean charges of an element differed by 0.01 e in the median, and by about 0.3 e at most, in perchlorates, where our DFT code's match a calculation with all the electrons."}, "notes": ["A Bader charge is not an oxidation state: in a salt it's usually smaller, and in an alloy it also counts how the atoms share the space.", "Our own script averages the atoms' charges, and gives any maximum of the density on a bond between two like atoms of a non-metal or metalloid to those atoms.", "The values leave out spin–orbit coupling.", "The remaining notes are on the crystal's structure and ground state.", "In our tests on compounds of Rh, Ir, Pd, Pt or Au with oxygen or a halogen, the gap in r²SCAN+rVV10 was typically 30 to 50% narrower than HSE06's, which may itself be too wide.", "With spin–orbit coupling a gap in r²SCAN+rVV10 is usually too narrow, so it needn't be nearer the real one than the gap without."], "structure": {"cell": {"a": 9.962}, "sites": [["Na", "4a", 0, 0, 0], ["Tl", "8c", 0.25, 0.25, 0.25], ["Ir", "4b", 0.5, 0.5, 0.5], ["Cl", "24e", 0.2653, 0, 0]], "relaxed_in": "r²SCAN+rVV10", "starting_structure": "a calculated one from the Alexandria database"}, "values": {"mean_charges_e": {"Na": 0.88, "Tl": 0.79, "Ir": 1.09, "Cl": -0.59}, "mean_basin_volumes_Å3": {"Na": 8.2, "Tl": 31.1, "Ir": 14.4, "Cl": 27.1}}, "ground_state": {"method": "r²SCAN+rVV10", "program": "our DFT code", "energy_above_hull_meV_per_atom": 22, "magnetic_order": "none"}, "run_times": {"this_property": ["Our DFT code, r²SCAN+rVV10 single point with Bader charges (10 atoms, 6×6×6 k-mesh): 23 s on 4 vCPUs (Intel Xeon)."]}}